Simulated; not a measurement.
{"formula": "NiGaCm3S7", "space_group": "P6_3", "property": "relaxed structure and formation energy", "method": {"name": "r²SCAN", "program": "dft", "known_error": "On compounds of Pa to Cm in our tests, with or without rVV10, it missed over 50 measured formation enthalpies by 0.07 to 0.08 eV per atom and 147 volumes by 2.2% on average."}, "notes": ["DFT took every step of the relaxation. No distortion of lower symmetry was looked for, except any that an order of spins or orbitals brings, so the crystal may be unstable against one.", "The values with spin–orbit coupling rest on a further run, with no atom moved and the spins started along c. All the others leave it out. With Pa to Cm we haven't tested the coupling's effect on the formation energy against measurement, and it can differ much between functionals and between programs.", "The hull is built from a list of measured and predicted phases of these elements, in the same method. Most of those were relaxed by a learned potential and then loosely by DFT, which in a few left the potential's cell as it was.", "In our tests the cohesive energies of 22 transition metals missed by 0.4 eV per atom on average, and a compound carries its elements' errors in proportion.", "In our tests the cohesive energies of Th to Cm missed by up to 1 eV per atom.", "The density takes Cm's mass number as 247.", "A label such as S1 counts that element's sites, in the structure's order.", "Our list of phases has no other structure of this formula, so none was compared.", "Nearly all the compounds of Cm from which the hull is built are copies of like elements' compounds, so a missing competing phase is likelier than usual.", "Curium has no stable isotope, so this crystal is radioactive.", "Its gap is called direct or indirect in the zone of the magnetic cell, which is twice as large as the crystal's primitive cell and folds its bands.", "r²SCAN can choose the wrong magnetic order, or give one to a crystal that really has none."], "caution": "Some of these results are doubtful; see the notes after them.", "structure": {"cell": {"a": 9.745, "c": 6.186}, "sites": [["Ni", "2a", 0, 0, 0], ["Ga", "2b", "1/3", "2/3", 0.0949], ["Cm", "6c", 0.1576, 0.7814, 0.6708], ["S", "2b", "1/3", "2/3", 0.4575], ["S", "6c", 0.0892, 0.5233, 0.9448], ["S", "6c", 0.099, 0.8706, 0.2601]], "relaxed_in": "r²SCAN", "before_relaxation": {"source": "a guess, made by putting other elements into another crystal's structure, with its cell estimated from like compounds, by learned potentials and a fit to DFT's volumes", "space_group": "P6_3", "cell": {"a": 9.696, "c": 6.152}, "sites": [["Ni", "2a", 0, 0, 0], ["Ga", "2b", "1/3", "2/3", 0.1108], ["Cm", "6c", 0.1545, 0.7803, 0.6844], ["S", "2b", "1/3", "2/3", 0.4755], ["S", "6c", 0.088, 0.5205, 0.9574], ["S", "6c", 0.0966, 0.8684, 0.265]]}}, "values": {"formation_energy_eV_per_atom": -1.69, "energy_above_hull_meV_per_atom": 0, "cohesive_energy_eV_per_atom": 4.98, "band_gap_eV": 1.59, "gap_is_direct": false, "least_direct_gap_eV": 1.65, "density_g_per_cm3": 7.14, "volume_Å3_per_atom": 21.2, "magnetic_order": "antiferromagnetic", "kind_of_order_is_decided_in_this_method": true, "net_moment_μB_per_formula_unit": 0.0, "formation_energy_with_spin_orbit_eV_per_atom": -1.673, "band_gap_with_spin_orbit_eV": 1.56, "dimensions_of_bonding": 3, "is_polar": true, "nearest_neighbours_Å": {"Ga–S": 2.24, "Ni–S": 2.44, "Cm–S": 2.8}, "neighbours": {"Ni": "6 S (3 at 2.44 and 3 at 2.52 Å) [NiS₆ octahedron, angles 83 to 95°]", "Ga": "4 S (1 at 2.24 and 3 at 2.27 Å) [GaS₄ tetrahedron, angles 104 to 114°]", "Cm": "7 S at 2.80 to 3.07 Å", "S1": "1 Ga at 2.24 Å and 3 Cm at 2.80 Å", "S2": "1 Ga at 2.27 Å and 3 Cm (1 at 2.82, 1 at 2.89 and 1 at 3.07 Å)", "S3": "2 Ni at 2.44 and 2.52 Å (77° apart) and 3 Cm (1 at 2.81, 1 at 2.83 and 1 at 2.87 Å)"}, "shortest_distances_of_other_pairs_Å": {"Ni–Ni": 3.09, "Ni–Cm": 3.36, "Ga–Cm": 3.6}, "lowest_mixture_of_other_formulas": [{"formula": "GaCm3S6", "space_group": "Cmc2_1", "share_of_atoms": 0.833, "formation_energy_eV_per_atom": -1.919, "structure_is_by_analogy": true}, {"formula": "NiS", "space_group": "P6_3/mmc", "share_of_atoms": 0.167, "formation_energy_eV_per_atom": -0.486}], "energy_above_that_mixture_meV_per_atom": -10}, "notes_on_the_results": {"notes": ["Through its 6 S, Ni shares faces with 2 Ni and 3 Cm, edges with 3 Cm, and corners with 3 Cm. Through its 4 S, Ga shares edges with 3 Cm, and corners with 6 Cm. Through its 7 S, Cm shares a face with 1 Ni, edges with 1 Ni, 1 Ga and 4 Cm, and corners with 1 Ni, 2 Ga and 6 Cm.", "The formation energy is relative to ferromagnetic fcc Ni, α-Ga, antiferromagnetic distorted double hcp Cm and orthorhombic S₈.", "The relaxed crystal is itself among the listed phases, one built by analogy with a form of Sm₃NiGaS₇.", "Without a U, the gap in r²SCAN of a compound with moments on an open d shell can be several times too narrow."]}, "run_times": {"relaxation_and_ground_state": ["r²SCAN single point, 9 runs (24 atoms, spin-polarised): from 87 s (16 k-points, light settings) to 4.2 min (36 k-points) on 4 vCPUs (Intel Xeon), summing to 23 min.", "r²SCAN single point, 26 runs (spin-polarised): from 27 s (24 atoms, 16 k-points, light settings) to 10 min (48 atoms, 40 k-points) on 16 vCPUs, summing to 36 min.", "r²SCAN relaxation, 2 runs (spin-polarised): 5.6 min (24 atoms, 36 k-points, 6 steps) and 54 min (48 atoms, 40 k-points, 7 steps) on 16 vCPUs (Intel Xeon).", "r²SCAN single point with band energies, 4 runs (48 atoms, spin-polarised): from 5.2 min (6 k-points, bands at 14 k-points) to 25 min (40 k-points, bands at 33 k-points) on 16 vCPUs (Intel Xeon), summing to 68 min.", "r²SCAN+SOC single point with band energies (48 atoms, 6 k-points, bands at 14 k-points): 34 min on 16 vCPUs (Intel Xeon).", "Together these used 54 vCPU-hours."]}}